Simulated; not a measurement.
{"film": "amorphous InGaZnO₄", "defect": "a proton", "series": "Protons in whole cells of amorphous In–Ga–Zn oxides, from film to film", "method": "Plane-wave PAW DFT in our DFT code, at the one k-point (¼, ¼, ¼) and at the film's own fixed lattice. r²SCAN found the structures, with the middle of a smooth cutoff at 330 eV in the searches and then at 540 eV. HSE06, DD-PBE0 and HISS are single points at those structures, at 510 eV. DD-PBE0 has 1/ε∞ = 0.276 of exact exchange, by the film's calculated ε∞, and HISS is a double range-separated hybrid. An even number of electrons was relaxed without spin, and then tested for a lower magnetic state in r²SCAN, but not in the hybrids. \"HSE06, relaxed\" has each structure converged again in HSE06. The search alone was at the k-point (½, ½, ½). A site is named by the metals about its O in the perfect film. The proton was relaxed from three starts on every O, and from more on the lower ones, with no anneal of the film. The hydride was relaxed in holes throughout the cell, and again about the lowest. A minimum or a hop wasn't kept if its atoms that move over 0.5 Å are 20 or more, and form a chain across the cell, and so join their own images. A glass can relax for good when it's disturbed. So at low or limiting minima the defect was undone and the film relaxed, and any gain of over 0.05 eV was added back there, and at each minimum that is nearer to that film than to the first. That test can miss a gain, so a low site may still owe some of its depth to one. It can also find a gain that a form hadn't taken, which puts that form too high. At −1, H was also searched throughout the cell as a hydroxyl beside two electrons that metals trap, mostly by drawing two metals together as the O between them made way. That search was at (¼, ¼, ¼), and passed over any form whose undoing left the glass itself lower. Each such form has its own correction for images. It had no hops, so how fast it arises is unknown. The table's energies are r²SCAN single points at 540 eV on the search's structures. An O's lowest minimum may also be one that the search for hops came upon, and the low sites were searched hardest. The cell's lowest were relaxed again at 540 eV. A linear fit of ours, of the hybrids' energies to interatomic distances, then picked any further minima of charge +1 that a hybrid might put under the lowest, and up to three of those were converged too. One was passed over if it lay in another relaxed film, or if its own or a neighbour's undoing showed a gain in r²SCAN, or by that fit one of over half its depth in a hybrid. No value is the fit's. A formation energy has the Fermi level at the same method's conduction edge, with the atoms at rest, counts O from ½O₂ and H from ½H₂, and has Kumagai and Oba's correction for a charge's images, as the mean over the cell's converged structures at that charge. The level is the Fermi level at which the lowest forms that were found at the two charges tie, wherever they lie in the cell. It's counted from that edge, so one in the gap is negative. Lengths, charges and harmonic wavenumbers are r²SCAN's. In, Ga and Zn count as bonded to O within 2.65, 2.35 and 2.5 Å, and to H within 2.45, 2.2 and 2.25. A bond to O is broken or made if it passes that by 0.15 Å on both sides.", "film's_making": "The film is modelled by 8 cubic, periodic and stoichiometric cells of 168 atoms, with no surface and no hydrogen of their own. A learned potential cooled each from a melt, at 10 K/ps from 1,900 to 700 K, at no pressure. r²SCAN relaxed the cells to zero pressure, though a cube keeps a shear stress of about 1 GPa, and aged them: it put a vacancy (neutral, and +2) or a proton at each O, or a hydride beside each metal atom, relaxed, undid that and relaxed again, and kept any form that was over 0.04 eV lower with no O–O or metal–metal bond. A wider search can still find lower ones. A sputtered or ALD film isn't made so, and its structure may differ.", "known_errors": "In six cells of different compositions, r²SCAN's search for the proton went on with more starts at every O and about 70% more hops, which lowered the lowest site in one, by 0.06 eV. An anneal by a learned potential, of 32 ps at up to 900 K, then led to a deeper site in two, by 0.12 and 0.18 eV (9 and 15% of the long-range barrier), or in all six, by up to 0.5, if changes that span the cell count. None of those cells was of lowered density. Some of a site's depth in a hybrid may be a gain of the film's that r²SCAN lacks. The remaining tests were of defects at single sites in such films. Forms in five compositions were relaxed again in cells eight times as large, in r²SCAN at the lower cutoff and with no new search. Some bare vacancies then gave their electrons to the band, and fell by 0.4 to 1.5 eV (30% of r²SCAN's gap or more), so the small cell can hold forms that a film wouldn't. They were all three neutral ones whose filled level lay within 0.3 eV of the conduction edge, three of 13 from there to 0.7, and seven of nine at +1 within 0.6, but none of 13 deeper forms. With electrons kept at the defect, 39 levels moved by 0.05 eV (root mean square; 4% of that gap), and 81 formation energies by 0.06, but 20 others, in which more than five atoms move over 0.5 Å, by 0.18 (15%). At the same structures, 16 r²SCAN levels differed in VASP by 0.04 eV, and 40 formation energies by 0.07 (root mean squares; 3 and 5% of the gap). From each method's conduction edge, 29 levels lay on average 0.57 eV higher in r²SCAN than in the RPA with G₀W₀'s edge, and 0.40 higher in HSE06 (19 and 14% of G₀W₀'s gap). DD-PBE0's and HISS's differed from the RPA's by 2 and 5% of it (root mean squares), though their gaps are 17% wider. Those tests were made before the hydroxyl was searched at −1. With about twice the starts its energy stayed within 0.05 eV at 17 of 24 sites, fell at six, by up to 0.3 eV (about 25% of r²SCAN's gap), and rose at one, by 0.4. A site then also starts from the whole cell's other minima, which lowered about one in eight, by a median of 0.3 eV and up to 1.2. Others may be missed by as much. In cells eight times as large, 20 forms with two electrons trapped beside one H were relaxed again too. Five of the nine whose filled level lay over r²SCAN's conduction edge or within 0.3 eV of it gave them to the band, but none of 11 deeper ones. With their electrons kept, their levels moved by 0.05 eV (root mean square; 3% of r²SCAN's gap). With the hydroxyl, 13 r²SCAN levels differed in VASP by 0.02 eV (2% of the gap), and 11 lay on average 0.57 eV over the RPA's, HSE06's 0.36 over, DD-PBE0's 0.04 under and HISS's 0.06 over (19, 12, 1 and 2% of G₀W₀'s gap). The correction for images puts its whole charge at the H, which by a model of two point charges lowers its level by about 0.02 eV.", "lab_check": "We found no measured thermodynamic level or formation energy of this defect in an amorphous film, so those and their trends with composition are unchecked. r²SCAN and HSE06 make H a shallow donor in crystalline ZnO, In₂O₃ and β-Ga₂O₃, as H or muonium is observed to be, while DD-PBE0 and HISS put its (+1/−1) level 0.3 eV under β-Ga₂O₃'s conduction edge. In dense amorphous InGaZnO₄ each method makes the lowest H⁺ stabler than the lowest H⁻ up to the conduction edge, in all eight cells, and in HSE06 no neutral atom was stable at any of 58 sites, as measured carriers and muons imply. A hydroxyl beside two trapped electrons, which was searched after that check, is stabler than the cell's lowest H⁺ at the edge in one of them in DD-PBE0 and HISS, and in none in r²SCAN or HSE06. With no bar set, H⁻'s filled level there (at the 50 or so sites where it stood out from the valence band) was on average 27% shallower in HSE06 than a measured state that grows with H but may be OH's, and 3 to 6% deeper in HISS and DD-PBE0. Five of hydrogen's harmonic wavenumbers in crystalline ZnO and In₂O₃ were 5.3% from measured ones in r²SCAN (root mean square, with the stretches' anharmonicity taken out), which just misses our bar of 5%. HSE06's gap of amorphous InGaZnO₄ is 21% under measured ones, and DD-PBE0's and HISS's are 8 to 9% over.", "cell": {"name": "cell 7", "atoms": "In24 Ga24 Zn24 O96", "side_Å": 12.85, "film's_density_g/cm³": 5.84, "defects_per_cm³": "5e+20"}, "table_in_r²SCAN": {"columns": "the O and its metals; and at its lowest minimum, H's distances to that O and to the next in Å, the furthest move of an atom of the film in Å, and the energy. Energies are in eV, over the table's lowest.", "rows": ["72 InGaZn 0.983 1.73 0.6 0.21", "73 In2GaZn 1.022 1.56 0.4 1.28", "74 In2Ga2 0.972 1.98 0.8 1.21", "75 InGaZn2 0.991 1.81 0.6 1.60", "76 In3 0.973 1.86 1.0 0.44", "77 In2GaZn 0.992 1.79 0.7 1.40", "78 InGaZn2 0.975 2.12 0.5 0.86", "79 Ga3 0.978 2.23 0.3 1.65", "80 InGaZn2 0.989 1.98 0.9 1.38", "81 In2Ga2 0.969 2.06 0.3 1.39", "82 GaZn2 0.983 1.77 0.7 0.47", "83 In2GaZn 0.977 2.08 0.6 1.45", "84 Ga3Zn 1.022 1.53 1.3 0.71", "85 InGaZn 0.974 2.32 0.3 0.00", "86 InGa2Zn 0.970 2.34 0.8 0.78", "87 In2Ga 0.976 2.39 0.6 0.73", "88 Ga2Zn 1.006 1.60 1.1 0.58", "89 In2Zn2 0.993 1.77 0.6 1.26", "90 InGa2 0.976 2.31 0.2 1.34", "92 In3Ga 1.033 1.47 0.4 0.86", "93 InGa2 1.018 1.56 1.6 0.53", "94 InGa2 1.016 1.43 0.8 0.98", "95 InZn3 0.990 1.93 1.0 0.62", "96 In3Zn 1.004 1.59 0.7 1.02", "97 InGaZn2 1.021 1.60 0.7 1.30", "98 InGaZn2 0.989 1.72 0.4 0.55", "100 GaZn2 1.019 1.58 1.2 0.54", "101 InGaZn 0.979 2.05 1.9 0.27", "102 InGa2 0.980 1.94 0.4 1.20", "103 In2Ga 1.009 1.71 0.9 0.91", "104 In3Zn 0.969 2.58 1.1 0.92", "105 In2Zn 0.974 1.87 0.2 0.63", "106 In2Ga 0.981 1.85 1.0 0.57", "107 In2GaZn 1.015 1.62 1.2 0.82", "108 InGaZn2 0.981 1.79 0.8 1.15", "109 In2GaZn 1.042 1.46 0.7 1.20", "110 InGaZn2 0.999 1.56 0.5 0.68", "112 InGaZn2 0.970 2.12 0.9 0.54", "113 In2GaZn 0.972 2.20 0.9 0.43", "114 InGa2Zn 1.015 1.62 0.7 0.86", "115 InZn2 0.986 1.79 0.3 0.29", "116 In2Ga 0.990 1.70 0.3 0.39", "117 InGaZn 0.970 2.41 0.4 1.23", "118 InGa2 0.994 1.74 0.2 1.33", "119 In2GaZn 0.980 2.26 0.8 1.25", "120 InGaZn2 0.999 1.77 0.4 0.85", "121 In2Zn2 0.981 1.84 0.5 0.37", "122 InGa2 0.986 1.92 0.3 0.57", "123 InGaZn2 1.011 1.58 1.0 0.78", "124 InGaZn2 0.997 1.67 0.4 0.74", "125 InGaZn 0.988 1.73 0.2 0.17", "126 In3Ga 0.989 1.86 0.5 0.63", "127 In3 0.995 1.75 0.8 0.50", "128 InGaZn2 1.007 1.60 0.8 0.68", "129 Ga2Zn 1.003 1.70 1.6 0.24", "130 InGaZn2 1.008 1.63 0.7 1.17", "131 In2GaZn 0.985 1.92 0.5 1.26", "132 In2GaZn 0.972 2.37 0.7 0.62", "133 InGa2Zn 0.983 1.89 1.1 0.96", "134 InZn2 0.988 1.77 0.4 0.45", "135 In2GaZn 0.980 1.87 0.8 1.23", "136 InGa2 1.031 1.55 0.6 0.70", "137 In2GaZn 0.981 1.91 0.9 0.67", "138 InGaZn2 0.996 1.59 0.9 0.75", "139 In2Zn 0.980 2.33 0.3 0.22", "140 In2Ga 0.977 2.04 0.9 0.21", "141 Ga2Zn 0.999 1.67 0.9 1.47", "142 InGaZn 0.981 2.23 0.4 0.89", "143 InGaZn2 0.991 1.63 0.8 0.70", "144 InGa2Zn 1.024 1.50 0.9 0.74", "145 In2Ga2 0.968 2.42 0.4 1.44", "146 In2GaZn 0.984 1.95 1.1 0.54", "147 Ga2Zn 0.967 2.39 1.1 0.57", "148 InZn2 0.967 2.42 0.2 0.64", "149 InGaZn 0.978 2.00 1.5 0.09", "150 InGaZn2 1.071 1.42 0.9 0.74", "151 InGa2 0.986 2.05 0.2 0.80", "152 In2GaZn 0.984 2.13 0.6 1.81", "153 InGaZn 0.970 2.25 0.3 1.07", "154 In2Ga 0.987 1.94 0.3 0.49", "155 GaZn3 1.005 1.56 0.8 0.90", "156 InZn3 1.006 1.58 0.6 0.13", "157 InGaZn2 0.986 1.85 1.3 0.62", "158 In2GaZn 0.994 1.76 0.9 1.54", "159 InGaZn 0.981 2.16 0.5 0.45", "160 InGaZn 1.008 1.67 0.6 0.81", "161 In2GaZn 1.016 1.58 0.7 0.96", "162 In2Zn 0.968 2.56 0.8 0.73", "163 In2GaZn 1.003 1.61 0.7 0.73", "164 In3Zn 0.984 1.78 0.8 0.81", "165 In2Zn2 1.023 1.49 0.5 0.84", "166 In2GaZn 0.971 2.50 1.4 1.10", "167 In2Ga 0.980 2.33 0.3 0.98"], "mean_eV": 0.82, "standard_deviation_eV": 0.39, "mean_by_metals_eV": {"InZn2": "0.46 at 3 sites", "InGaZn": "0.52 at 10 sites", "In2Zn": "0.53 at 3 sites", "In2Ga": "0.61 at 7 sites", "Ga2Zn": "0.71 at 4 sites", "In2Zn2": "0.82 at 3 sites", "InGa2Zn": "0.83 at 4 sites", "InGaZn2": "0.89 at 17 sites", "In3Zn": "0.92 at 3 sites", "InGa2": "0.93 at 8 sites", "In2GaZn": "1.08 at 17 sites", "In2Ga2": "1.35 at 3 sites"}}, "O_on_which_no_minimum_was_kept": {"GaZn3": 1, "Ga3": 1, "Ga2Zn": 1}, "cell's_gap_eV": {"r²SCAN": 1.25, "HSE06": 2.35, "DD-PBE0": 3.3, "HISS": 3.25, "HSE06, relaxed": 2.42}, "lowest_at_charge_+1": [{"site": "O 85 (InGaZn)", "its_metals_in_the_perfect_film_(and_how_many_O_each_has)": "Ga at 1.89 Å (5 O), Zn at 1.91 Å (4 O), In at 2.02 Å (5 O)", "hydrogen_is": "a hydroxyl", "hydrogen": [{"nearest_O_Å": 0.974, "next_O_Å": 2.32, "between_those_O_Å": 2.69, "nearest_O's_metals": "Zn at 2.08 Å (4 O), Ga at 2.13 Å (5 O), In at 2.18 Å (5 O)", "Bader_charge_e": 0.61}], "H's_wavenumbers_cm⁻¹": [3626, 982, 696], "film's_change": {"furthest_move": "O by 0.34 Å"}, "atoms_within_3.5_Å_xyz": "H 0.00 0.00 0.00; O -0.03 0.94 0.26; O -1.13 0.05 -2.02; O -0.11 -2.37 0.79; Zn -1.58 1.03 1.65; Ga -1.23 1.80 -1.27; In 2.07 1.51 0.34; O 2.24 0.83 -1.58; O -2.70 -0.42 1.24; O 0.92 -2.03 -2.27; O 2.53 0.42 2.01; O -2.45 2.17 0.18; In -2.13 -2.35 1.32; In -0.34 -3.24 -1.10", "formation_energy_eV": {"r²SCAN": -1.26, "HSE06": -1.03, "DD-PBE0": -0.63, "HISS": -0.64, "HSE06, relaxed": -0.99}}, {"site": "O 85 (InGaZn)", "its_metals_in_the_perfect_film_(and_how_many_O_each_has)": "Ga at 1.89 Å (5 O), Zn at 1.91 Å (4 O), In at 2.02 Å (5 O)", "hydrogen_is": "a hydroxyl", "hydrogen": [{"nearest_O_Å": 0.973, "next_O_Å": 2.31, "between_those_O_Å": 2.67, "nearest_O's_metals": "Zn at 2.07 Å (4 O), Ga at 2.08 Å (5 O), In at 2.19 Å (5 O)", "Bader_charge_e": 0.61}], "H's_wavenumbers_cm⁻¹": [3634, 969, 705], "film's_change": {"furthest_move": "Ga by 0.85 Å", "move_over_0.5_Å": "1 Ga and 1 O", "bonds_broken": "1 Ga–O", "bonds_made": "1 Ga–O"}, "atoms_within_3.5_Å_xyz": "H 0.00 0.00 0.00; O -0.06 0.93 0.27; O -1.13 0.06 -2.01; O -0.17 -2.32 0.87; Ga -1.22 1.79 -1.23; Zn -1.57 1.02 1.68; In 2.05 1.52 0.44; O 2.24 0.85 -1.50; O -2.73 -0.40 1.26; O 0.93 -2.01 -2.17; O -2.44 2.18 0.22; O 2.45 0.53 2.17; In -0.30 -3.27 -1.00; In -2.19 -2.33 1.36; Ga -2.64 -1.04 -2.02", "formation_energy_eV": {"r²SCAN": -1.25, "HSE06": -0.98, "DD-PBE0": -0.57, "HISS": -0.52, "HSE06, relaxed": -0.93}}, {"site": "O 85 (InGaZn)", "its_metals_in_the_perfect_film_(and_how_many_O_each_has)": "Ga at 1.89 Å (5 O), Zn at 1.91 Å (4 O), In at 2.02 Å (5 O)", "hydrogen_is": "a hydroxyl", "hydrogen": [{"nearest_O_Å": 0.973, "next_O_Å": 2.29, "between_those_O_Å": 2.69, "nearest_O's_metals": "Zn at 2.09 Å (4 O), Ga at 2.13 Å (5 O), In at 2.19 Å (5 O)", "Bader_charge_e": 0.6}], "H's_wavenumbers_cm⁻¹": [3635, 989, 696], "film's_change": {"furthest_move": "O by 0.68 Å", "move_over_0.5_Å": "1 O"}, "atoms_within_3.5_Å_xyz": "H 0.00 0.00 0.00; O -0.02 0.93 0.28; O -1.13 0.03 -1.99; Ga -1.23 1.79 -1.25; Zn -1.61 1.04 1.64; In 2.10 1.45 0.36; O -0.10 -2.46 0.78; O 2.23 0.74 -1.56; O -2.67 -0.47 1.25; O 0.91 -2.08 -2.30; O 2.55 0.32 1.99; O -2.46 2.16 0.18; In -2.10 -2.40 1.32; O 0.09 3.04 -1.73", "formation_energy_eV": {"r²SCAN": -1.22, "HSE06": -1.02, "DD-PBE0": -0.62, "HISS": -0.66, "HSE06, relaxed": -0.99}, "notes": ["Converging it again in HSE06 moved an atom by 0.6 Å, to the same structure as another site, so the two count once in relaxed HSE06."]}, {"site": "O 72 (InGaZn)", "its_metals_in_the_perfect_film_(and_how_many_O_each_has)": "Ga at 1.83 Å (4 O), In at 2.06 Å (4 O), Zn at 2.12 Å (5 O)", "hydrogen_is": "a hydroxyl", "hydrogen": [{"nearest_O_Å": 0.983, "next_O_Å": 1.73, "between_those_O_Å": 2.68, "nearest_O's_metals": "Ga at 1.88 Å (4 O), In at 2.17 Å (5 O)", "Bader_charge_e": 0.61}], "H's_wavenumbers_cm⁻¹": [3345, 1087, 816], "film's_change": {"furthest_move": "In by 0.64 Å", "move_over_0.5_Å": "1 In, 1 Zn and 1 O", "bonds_broken": "1 Zn–O", "bonds_made": "1 In–O"}, "atoms_within_3.5_Å_xyz": "H 0.00 0.00 0.00; O 0.86 0.36 -0.31; O -1.54 -0.19 0.76; Zn -2.18 0.66 -0.87; Ga 1.90 -0.82 -1.33; In 1.51 1.45 1.45; Ga -1.51 -2.05 0.81; O -1.58 2.35 -0.21; Ga -1.67 0.86 2.35; O -0.02 -2.51 1.79; O 0.79 -1.05 -2.80; O 1.90 -0.28 2.46; O -0.20 1.98 2.47; O -1.12 -2.91 -0.73; O -1.23 1.34 -2.76; O 2.43 -2.36 -0.50", "formation_energy_eV": {"r²SCAN": -1.05, "HSE06": -0.97, "DD-PBE0": -0.59, "HISS": -0.76, "HSE06, relaxed": -0.92}, "notes": ["The fit picked this site."]}], "lowest_H⁻_at_charge_−1,_from_158_starts": [{"hydrogen_is": "H on metal", "hydrogen": [{"nearest_O_Å": 2.484, "its_metals": "Zn at 1.62 Å (3 O), Ga at 1.83 Å (5 O)", "Bader_charge_e": -0.46}], "H's_wavenumbers_cm⁻¹": [1595, 957, 705], "film's_change": {"furthest_move": "O by 0.98 Å", "move_over_0.5_Å": "1 O", "bonds_broken": "1 Zn–O", "bonds_made": "1 Zn–O"}, "atoms_within_3.5_Å_xyz": "H 0.00 0.00 0.00; Zn 0.45 -0.08 -1.56; Ga 0.34 -1.17 1.37; O -0.98 -2.26 0.27; O 1.03 2.34 -0.26; O 1.12 0.44 2.33; O -1.37 -0.61 2.22; Ga 0.79 2.10 1.53; O 1.95 -1.82 0.58; O -0.76 0.74 -2.83; O 2.37 0.12 -1.87; In -2.75 -1.22 0.59; O -3.11 0.78 -0.01; O 0.31 -1.86 -2.60; Ga 2.91 -1.36 -0.89; In -2.48 1.50 -1.85", "formation_energy_eV": {"r²SCAN": 0.82, "HSE06": 0.67, "DD-PBE0": 0.25, "HISS": 0.27, "HSE06, relaxed": 0.63}}, {"hydrogen_is": "H on metal", "hydrogen": [{"nearest_O_Å": 2.682, "its_metals": "In at 1.89 Å (5 O), In at 1.90 Å (5 O)", "Bader_charge_e": -0.47}], "H's_wavenumbers_cm⁻¹": [1591, 800, 668], "film's_change": {"furthest_move": "O by 1.85 Å", "move_over_0.5_Å": "6 O and 2 Zn", "bonds_broken": "3 In–O and 3 Zn–O", "bonds_made": "1 In–O and 3 Zn–O"}, "atoms_within_3.5_Å_xyz": "H 0.00 0.00 0.00; In -1.26 0.66 -1.24; In 0.50 -0.99 1.54; O -1.33 2.32 0.16; O 2.33 1.42 0.14; O 2.31 -1.41 0.41; Ga 2.63 -0.09 -0.88; Ga -1.84 1.29 1.66; O -0.99 -1.21 -2.32; O -0.19 -2.76 0.50; O -2.80 0.13 0.39; O -1.37 -0.37 2.45; O 1.51 -0.17 -2.39; Zn -1.07 -2.82 -1.16; O 1.50 0.35 2.89; O -0.45 2.11 -2.60", "formation_energy_eV": {"r²SCAN": 0.88, "HSE06": 0.7, "DD-PBE0": 0.29, "HISS": 0.34, "HSE06, relaxed": 0.67}}], "level_(+1/−1)_with_H⁻_alone_at_−1,_from_the_conduction_edge_eV": {"r²SCAN": 1.04, "HSE06": 0.85, "DD-PBE0": 0.44, "HISS": 0.51, "HSE06, relaxed": 0.81}, "methods_agree_on_its_sign": true, "lowest_hydroxyls_beside_two_trapped_electrons_at_charge_−1,_from_387_starts": [{"hydrogen_is": "a hydroxyl", "hydrogen": [{"nearest_O_Å": 1.006, "next_O_Å": 1.61, "between_those_O_Å": 2.58, "nearest_O's_metals": "Zn at 2.08 Å (5 O), In at 2.11 Å (4 O), Zn at 2.16 Å (5 O)", "Bader_charge_e": 0.62}], "trapped_electrons": {"of_the_highest_filled_level": "In with 5 O has 18% (and gains 0.56 e), In with 5 O has 17% (and gains 0.50 e)", "closest_of_those_metals": "In–In at 2.75 Å, against 3.24 in the perfect film"}, "H's_wavenumbers_cm⁻¹": [2926, 1202, 1045], "film's_change": {"furthest_move": "O by 1.78 Å", "move_over_0.5_Å": "3 O, 1 Zn and 2 In", "bonds_broken": "2 In–O, 2 Ga–O and 3 Zn–O", "bonds_made": "3 Zn–O"}, "atoms_within_3.5_Å_xyz": "H 0.00 0.00 0.00; O 0.67 -0.71 0.25; O -1.16 1.12 0.12; In 0.27 -0.52 2.32; Zn 0.28 -2.28 -1.06; O 1.57 1.80 -0.86; Zn 2.50 0.04 -0.60; Ga -0.11 2.55 -0.39; O -0.34 -0.95 -2.49; In -2.08 0.20 -1.79; Zn -2.71 0.37 1.11; O -2.73 -1.25 -0.10; O -1.77 -0.89 2.42", "formation_energy_eV": {"r²SCAN": 0.36, "HSE06": -0.02, "DD-PBE0": -0.45, "HISS": -0.53, "HSE06, relaxed": -0.05}, "notes": ["Here, in r²SCAN, the highest filled level lies over the conduction edge or within 0.3 eV of it, so in a larger cell the band may take its electrons.", "The film doesn't go back once this form is undone, but in r²SCAN stays 0.30 eV over where it began, which could hide a gain of its own."]}, {"hydrogen_is": "a hydroxyl", "hydrogen": [{"nearest_O_Å": 0.983, "next_O_Å": 1.91, "between_those_O_Å": 2.88, "nearest_O's_metals": "In at 2.20 Å (5 O), Zn at 2.21 Å (5 O), In at 2.26 Å (5 O)", "Bader_charge_e": 0.6}], "trapped_electrons": {"of_the_highest_filled_level": "In with 4 O has 24% (and gains 0.73 e), In with 5 O has 13% (and gains 0.30 e)", "closest_of_those_metals": "In–In at 2.92 Å, against 3.59 in the perfect film"}, "H's_wavenumbers_cm⁻¹": [3388, 1020, 822], "film's_change": {"furthest_move": "O by 1.34 Å", "move_over_0.5_Å": "2 O", "bonds_broken": "1 In–O and 1 Ga–O", "bonds_made": "1 In–O and 1 Zn–O"}, "atoms_within_3.5_Å_xyz": "H 0.00 0.00 0.00; O 0.80 -0.18 0.54; O -1.67 0.16 -0.91; Zn -2.03 0.74 1.03; O -0.57 2.08 1.14; O -0.46 -2.47 -0.55; Zn 0.15 -1.23 2.38; In 2.53 -0.29 -0.90; In 1.40 1.63 1.66; Ga -2.04 -1.62 -0.91; O -1.70 -0.81 2.26; O 1.81 1.33 -2.26; O 1.62 -1.47 -2.50; O 2.93 1.63 0.14", "formation_energy_eV": {"r²SCAN": 0.51, "HSE06": 0.19, "DD-PBE0": -0.22, "HISS": -0.21, "HSE06, relaxed": 0.17}}], "that_level_with_the_lower_of_H⁻_and_a_hydroxyl_beside_two_trapped_electrons_eV": {"r²SCAN": 0.81, "HSE06": 0.5, "DD-PBE0": 0.09, "HISS": 0.11, "HSE06, relaxed": 0.47}, "methods_agree_on_that_one's_sign": true, "note_on_it": "In r²SCAN it rests on a shallow trap, whose electrons the band may take in a larger cell.", "notes": ["In the search, the defect was undone at 66 minima of charge +1, and gains of up to 0.08 eV were added back at 32 of all 349.", "Of the minima that the fit picked, 1 was converged and kept."], "run_times": ["rough r²SCAN relaxations of a search, in our DFT code, 156 runs (168 to 169 atoms): 122 to 2,482 s each on 4 vCPUs (AMD EPYC, Intel Xeon).", "r²SCAN single points at the search's sites, with the search for lower states, in our DFT code, 4 runs (169 atoms): 92 to 114 s each on one H200.", "rough r²SCAN relaxations of a search, in our DFT code, 21 runs (169 atoms): 12 to 59 s each on one H200.", "r²SCAN relaxation and single point, in our DFT code, 10 runs (168 to 169 atoms): 13 to 19 s each on one H200.", "single points in HSE06, DD-PBE0, HISS, with the search for lower states, in our DFT code, 21 runs (168 to 169 atoms): 37 to 58 s each on one H200.", "HSE06 relaxation and single point, in our DFT code, 10 runs (168 to 169 atoms): 21 to 29 s each on one H200.", "rough r²SCAN relaxations of a search, in our DFT code (168 atoms): 43 s on 8 vCPUs (AMD EPYC).", "single points in r²SCAN, HSE06, DD-PBE0, HISS, with the search for lower states, in our DFT code (168 atoms): 134 s on one H200.", "single points in HSE06, with the search for lower states, in our DFT code (168 atoms): 43 s on one H200.", "the whole cell's rough r²SCAN force constants, by finite differences, in our DFT code, 18 runs (169 atoms): 113 to 183 s each on one H200.", "r²SCAN saddle search and single point, in our DFT code, 11 runs (169 atoms): 13 to 22 s each on one H200.", "HSE06 saddle search and single point, in our DFT code, 11 runs (169 atoms): 27 to 74 s each on one H200.", "the molecule H₂ in each method, in our DFT code (2 atoms): 114 s on 8 vCPUs (AMD EPYC).", "r²SCAN saddle search and single point, in our DFT code, 3 runs (169 atoms): 179 to 400 s each on 8 vCPUs (AMD EPYC, Intel Xeon).", "single points in HSE06, DD-PBE0, HISS, with the search for lower states, in our DFT code, 6 runs (169 atoms): 43 to 86 s each on one H100.", "HSE06 saddle search and single point, in our DFT code, 3 runs (169 atoms): 35 to 53 s each on one H100.", "the whole cell's rough r²SCAN force constants, by finite differences, in our DFT code, 4 runs (169 atoms): 131 to 152 s each on one H100.", "r²SCAN relaxation and single point, in our DFT code, 4 runs (168 to 169 atoms): 156 to 1,234 s each on 8 vCPUs (AMD EPYC, Intel Xeon).", "HSE06 relaxation and single point, in our DFT code, 3 runs (169 atoms): 25 to 42 s each on one H100.", "r²SCAN force constants by finite differences, in our DFT code, 9 runs (169 atoms): 11 to 21 s each on one H200.", "r²SCAN force constants by finite differences, in our DFT code, 3 runs (169 atoms): 364 to 413 s each on 8 vCPUs (AMD EPYC)."]}